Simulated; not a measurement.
{"material": "amorphous B₆₁C₃₁N₈ at 1.539 g/cm³", "nominal_atomic_percent": {"B": 61.0, "C": 31.0, "N": 8.0}, "how_its_cells_were_made": "Learned potentials (NEPs) cooled 6 melts of about 100 atoms (starting temperature 2900 to 3600 K) at 7 to 27 K/ps, at the stated density. Of several coolings of each, the amorphous one of lowest energy was annealed by the learned potential PET-MAD. The amorphous ones were 6 from NEP89. VASP, in r²SCAN+rVV10 without spin, then relaxed each glass's atoms at 0 K. Springs hindered gas molecules from forming while it was hot. The density is an input. So fast a quench leaves far more dangling bonds than a real film has, and the composition may really crystallise or unmix.", "remarks": ["Some of these results are doubtful; see the notes after them."], "cells": 3, "density": {"method": "It's an input.", "g_per_cm3": 1.54}, "pressure": {"method": "The static pressure at that density, in r²SCAN+rVV10 by our DFT code.", "known_error": "It was within 1.5 GPa of VASP's in 19 films. It depends on the quench, and isn't a prediction of a deposited film's stress.", "gpa": -4.2}, "thermal_conductivity": {"method": "Calculated by the harmonic theory of Allen and Feldman, in r²SCAN+rVV10 without spin, by our plane-wave PAW DFT code. That relaxed each cell's atoms again at its volume, to 0.003 eV/Å, and found its force constants by perturbation theory, at 500 eV and the k-point (¼, ¼, ¼). They were interpolated to 4×4×4 wavevectors, with the long-ranged forces of the Born charges. Those forces are left out in cells 1 and 3, where the filled and empty levels at that k-point, which may be a defect's, lie within 0.5 eV, and the levels there are smeared by 0.05 eV. A mode's diffusivity sums its couplings to the others by the heat flux, and we gave that sum's delta function a Gaussian's standard deviation of 2.1 to 2.2 meV, which is four spacings of the lower half of the modes. The modes have Bose–Einstein statistics, and the structure is frozen at every temperature. Anharmonicity, the long free paths of sound waves, any electrons' heat and a film's interfaces are left out.", "known_error": "It failed its check, and can read far too low. For 17 films of silicon nitride, silicon and carbon at room temperature, it gave a median 0.7 of the measured value, and 0.4 to 1.0 for eight in ten. It told them apart no better than one constant does. Hydrogenated silicon came out at a third of the measured value, and a bulk diamond-like carbon at under a tenth. Three carbon films read 0.8 to 1.5 at room temperature, and 0.4 to 0.9 at 100 K.", "numerical_tests": "In tests on ten networks' cells, more k-points moved the value at 300 K by 1% or less, and the Born charges' forces by up to 3%. Twice the atoms raised silicon's by 11%. VASP's force constants, with our own sum, agreed within about 1% in one cell.", "cautions": ["Some of these results are doubtful; see the notes after them."], "at_300_k_w_per_m_k": 1.13, "its_standard_error_over_the_cells": 0.04, "by_cell_at_300_k_w_per_m_k": {"1": 1.21, "2": 1.13, "3": 1.06}, "thermal_diffusivity_at_300_k_mm2_per_s": 0.696, "by_temperature_w_per_m_k": {"100 K": 0.362, "150 K": 0.6, "200 K": 0.814, "250 K": 0.993, "300 K": 1.13, "400 K": 1.33, "500 K": 1.46, "600 K": 1.53}, "notes_on_the_results": {"cautions": ["In cell 1, some interpolated modes away from Γ are imaginary, and are left out.", "In cell 1, halving or doubling the Gaussian changes the value at 100 K by 18%."]}}, "minimum_thermal_conductivity": {"method": "Cahill and Pohl's formula, for comparison, with the speeds of sound from Voigt's averages of VASP's r²SCAN+rVV10 elastic constants. For those a learned potential proposed how the ions follow a strain.", "known_error": "For 17 films, the value at 300 K was a median 0.75 of the measured one, and 0.55 to 1.5 for eight in ten. It told them apart no better than one constant does.", "longitudinal_and_transverse_speeds_km_per_s": [9.87, 5.67], "at_300_k_w_per_m_k": 1.5, "at_high_temperature_w_per_m_k": 2.2}, "thermodynamics": {"method": "Our harmonic sums over the same r²SCAN+rVV10 modes of our DFT code, at constant volume.", "known_error": "They weren't checked against measurements. They leave out anharmonicity, expansion, the glass transition and the configurational entropy.", "heat_capacity_j_per_g_k": {"100 K": 0.239, "150 K": 0.451, "200 K": 0.671, "250 K": 0.877, "300 K": 1.06, "400 K": 1.35, "500 K": 1.55, "600 K": 1.7}, "vibrational_entropy_at_300_k_j_per_k_and_mole_of_atoms": 8.86, "zero_point_energy_mev_per_atom": 129.0}, "vibrations": {"method": "Our sums over the same harmonic r²SCAN+rVV10 modes and Allen–Feldman diffusivities of our DFT code, with the cells pooled. A participation ratio is 1 where all atoms share a mode's energy equally.", "known_error": "They weren't checked against measurements. In four cells of various glasses, VASP's wavenumbers agreed within about 5 cm⁻¹ (root mean square). So small a cell describes the lowest band poorly, and overstates a localised mode's participation ratio.", "columns": ["per cent of the modes", "their mean diffusivity in mm²/s", "per cent of the conductivity at 300 K", "their mean participation ratio at Γ", "per cent of the infrared intensity at Γ, by the Born charges of cell 2"], "by_wavenumber_per_cm": {"0 to 200": [7.8, 1.111, 24.8, 0.34, 0.6], "200 to 400": [15.8, 0.814, 31.8, 0.43, 3.4], "400 to 600": [22.1, 0.625, 25.9, 0.46, 6.6], "600 to 800": [18.9, 0.518, 12.7, 0.43, 6.9], "800 to 1000": [13.0, 0.366, 3.8, 0.31, 9.0], "1000 to 1200": [12.3, 0.169, 0.9, 0.23, 33.5], "1200 to 1400": [6.2, 0.06, 0.1, 0.1, 20.7], "1400 to 1600": [2.9, 0.032, 0.0, 0.04, 11.4], "1600 to 1800": [0.4, 0.005, 0.0, 0.03, 5.1], "1800 to 2000": [0.4, 0.005, 0.0, 0.02, 2.7], "2000 to 2200": [0.1, 0.0, 0.0, 0.02, 0.0]}}, "notes_on_the_results": {"remarks": ["At this density 3 of the 6 melts ended with a large hole, or with no network that runs through the cell in all three directions, and are left out.", "The cells that count have small voids, as 5% of their volume lies over 2.5 Å from any atom."]}, "run_times": ["r²SCAN+rVV10 relaxation, perturbation theory and Allen–Feldman sums in our DFT code, 2 runs (99 atoms): 401 to 416 s each on 16 vCPUs (AMD EPYC).", "r²SCAN+rVV10 relaxation, perturbation theory with a field and Allen–Feldman sums in our DFT code (101 atoms): 541 s on 16 vCPUs (AMD EPYC)."]}